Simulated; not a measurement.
{"formula": "CaAl2Te4", "space_group": "P4/nbm", "property": "point defect", "of": {"defect": "Al vacancy", "site": ["Al", "2d", 0.75, 0.25, 0.5]}, "method": {"name": "r²SCAN+rVV10 supercell at one k-point, searched from several starting structures in PBEsol, corrected for its size, and set against HSE06's band edges", "program": "VASP 6.6.1, with our DFT code for the band edges and the permittivity, and pydefect 0.10.1 for the correction", "known_error": "This sort of defect wasn't checked systematically, but donors' levels deeper than 0.1 eV were 0.4 eV from measured ones on average, and anion vacancies' 0.6 eV, and localised holes were up to 0.8 eV too deep; formation energies were 0.5 eV off for Schottky and Frenkel pairs, nearly all in halides, and a like calculation of neutral oxygen vacancies was 0.8 eV off."}, "notes": ["Charges from +1 to −3 were calculated, in a supercell of 56 atoms whose images lie 13.2 Å apart. There, at one mean-value k-point, away from Γ, VASP relaxed 32 defect structures with PBEsol, and then, with r²SCAN+rVV10, the best at each charge that the defect held. A relaxation stops, often at its first step in the second functional, once it is predicted to gain under 4 meV more in the first or 8 meV in the second, and that gain is counted. One that runs out of steps may have up to 50 meV left. The size correction (after Kumagai and Oba) uses a static permittivity of 12.2 to 12.9 by axis. Of two sites it is on the one that is lowest at a charge of −3, by 0.42 eV in PBEsol. Its other charges were started only there, and on another site its levels may differ.", "At a charge of −1 or above, the vacancy's holes can bond the anions around it in many ways. So further starting structures brought those anions together, or moved one towards the empty site. The most promising new structures, if any, were also relaxed in r²SCAN+rVV10, and count where it finds them clearly lower. A still lower one isn't ruled out.", "The remaining notes are on the crystal's structure and ground state.", "The gap in r²SCAN+rVV10 is typically 20 to 30% too narrow, by our tests.", "With spin–orbit coupling a gap in r²SCAN+rVV10 is usually too narrow, so it needn't be nearer the real one than the gap without."], "caution": "Some of these results are doubtful; see the notes after them.", "values": {"host_band_gap_eV": 1.98, "stable_charges": [1, -1, -2, -3], "further_charges_may_be_stable": true, "transition_levels": [{"charges": "+1/-1", "above_valence_band_eV": 0.72, "below_conduction_band_eV": 1.25}, {"charges": "-1/-2", "above_valence_band_eV": null, "below_conduction_band_eV": null}, {"charges": "-2/-3", "above_valence_band_eV": 1.33, "below_conduction_band_eV": 0.65, "kind": "hole localised at the defect"}], "formation_energy_with_fermi_level_at_valence_band_top_eV": {"+1": 1.17, "-1": 2.62, "-2": 3.74, "-3": 5.07}, "formation_energy_with_fermi_level_in_mid_gap_eV": 1.63, "growth_for_these_energies": {"favours_the_defect": "most", "chemical_potentials_from_elements_at_0_K_eV": {"Al": -1.27}, "in_equilibrium_with": ["the phases into which the crystal would decompose, in its place", "solid Al₂Te₃ from the Materials Project", "solid Al₂Te₅ from the Materials Project"]}, "opposite_growth": {"chemical_potentials_from_elements_at_0_K_eV": {"Al": -0.2}, "in_equilibrium_with": ["the phases into which the crystal would decompose, in its place", "solid Al₂Te₃ from the Materials Project", "solid Al₇Te₁₀ from the Materials Project"], "adds_to_formation_energy_eV": 1.07}, "unpaired_electrons": {"+1": 0, "-1": 0, "-2": 1, "-3": 0}, "capture_of_a_carrier": {"charge_before": -2, "captures": "electron", "zero_phonon_line_eV": 0.65, "relaxation_energy_eV": 0.35, "mean_phonon_energy_meV": 21, "huang_rhys_factor": 17.0, "classical_barrier_to_nonradiative_capture_eV": 0.06, "emission_peak_if_radiative_eV": null, "emission_width_at_300_K_eV": null}}, "structure": {"origin_choice": 2, "cell": {"a": 8.08, "c": 6.703}, "sites": [["Ca", "2a", 0.25, 0.25, 0], ["Al", "2c", 0.75, 0.25, 0], ["Al", "2d", 0.75, 0.25, 0.5], ["Te", "8m", 0.0725, 0.9275, 0.2474]], "relaxed_in": "r²SCAN+rVV10", "starting_structure": "a calculated one, made by putting other elements into a structure from the Materials Project or the Crystallography Open Database and relaxing it with the learned potential PET-OMat"}, "ground_state": {"method": "r²SCAN+rVV10", "program": "our DFT code", "energy_above_hull_meV_per_atom": 7, "magnetic_order": "none"}, "notes_on_the_results": {"notes": ["Aligned by the mean electrostatic potential, HSE06's valence-band top lies 0.25 eV below r²SCAN+rVV10's, and its conduction-band bottom 0.05 eV above r²SCAN+rVV10's, whose gap is 1.69 eV with the supercell's settings. These values leave out spin–orbit coupling, which narrows the ground state's gap by 0.12 eV. Unless it is said below, a deep level stays put while those edges move, so its depth changes by that edge's shift.", "The level (+1/−1) is where those two charges cross, but the charge 0 may be stable between them, since its hole might trap itself in so polar a crystal, and no distortion that would trap it was calculated. The charge of +1 may not be stable at all, since the state at a charge of 0 may lie lower. The level (−1/−2) isn't settled, since if the localised hole comes out too deep, it comes out too near the valence band. The crossing (−1/−3) doesn't depend on that, and lies 1.22 eV above the valence-band top. At the level (−2/−3) the hole is localised on a pair of Te that were 4.19 Å apart. Its energy is taken from the orbital that it empties, in the distorted cell with that orbital filled, since r²SCAN would spread it out, and moves with the valence-band top from r²SCAN to HSE06.", "At a charge of −3, its 4 nearest Te (at first 2.64 Å away) move about 0.1 Å outwards. At a charge of −1, one Al atom nearby moves 1.6 Å towards the site, and then has 4 Te at 2.58 to 2.63 Å and 1 Al at 3.07 Å. At a charge of +1, one Al atom nearby moves 1.6 Å towards the site, and then has 4 Te at 2.58 to 2.64 Å and 1 Al at 3.05 Å, while one other Al atom moves 1.5 Å towards the site. At a charge of −2 the defect has the localised hole. It is shared by two Te, which close from 4.19 to 3.94 Å and hold 37% of its orbital each.", "These energies put the crystal 7 meV per atom above its competing phases of other formulas, which is within the functional's error, so it is taken as level with them, which narrows the chemical potentials' range or fixes them.", "At a charge of −2 the defect can capture an electron from the conduction-band bottom, which frees 0.65 eV. The atoms then move, by 3.8 amu^½ Å in mass-weighted distance, and give 0.35 eV to phonons, so the emission peaks at 0.30 eV. Of that relaxation, 0.12 eV is the correction for the cell's size, mostly for the ions' polarisation beyond it. The motion and its forces are only those within the cell. By the forces that set off that motion, the phonons' mean energy is 21 meV, and so the Huang–Rhys factor is 17. That makes the band 0.20 eV wide at half its height in the cold, and 0.33 eV at 300 K. The two states' parabolas cross 0.06 eV up, which is the classical barrier to capture without light. Any error in HSE06's gap passes into these energies. Stiff modes rule the phonons' mean energy, so the Huang–Rhys factor is a lower bound. By these energies so much of what the capture frees goes to phonons that it would hardly give light, so its peak and width are only for information. In our tests in GaN, this method's emission peaks were 0.15 to 0.9 eV too low.", "These further numbers aren't settled. A state at a charge of 0 isn't counted, since this method can't put a further, loosely held hole on the same footing as the trapped first one. If it is counted, then by r²SCAN+rVV10's own states, at +1, 0, −1, −2 and −3, without the trapped one, the metastable (0/−1) lies 0.72 eV above the valence-band top.", "These numbers aren't settled, and are only for information. Counted from the valence-band top, the runs put the level (−1/−2) at 1.12 eV.", "With the Fermi level less than 0.29 eV below the conduction-band bottom its energy is below zero, so it would form until it had pushed the Fermi level back.", "The size correction reaches 1.6 eV, so the energy at a charge of −3 is less sure. The charge −2 is stable by only 0.11 eV, which is within this method's error, so it may not be stable at all. Only the nearest neighbours are listed, so longer bonds may be left out."]}, "run_times": {"this_property": ["Our DFT code, r²SCAN single point, 2 runs (14 atoms): 10 s (24 k-points) and 15 s (96 k-points) on 4 vCPUs (AMD EPYC).", "Our DFT code, r²SCAN single point with band energies (14 atoms, 24 k-points, bands at 53 k-points): 12 s on 16 vCPUs (AMD EPYC).", "Our DFT code, r²SCAN single point with band energies (14 atoms, 24 k-points, bands at 28 k-points): 20 s on 4 vCPUs (AMD EPYC).", "Our DFT code, HSE06 single point with band energies (14 atoms, 36 k-points, bands at 1 k-point): 53 s on 16 vCPUs (AMD EPYC).", "Our DFT code, r²SCAN single point with band energies (14 atoms, 54 k-points, bands at 4 k-points): 14 s on 4 vCPUs (Intel Xeon).", "Our DFT code, r²SCAN DFPT Γ-point phonons, permittivity and Born charges with their ground state (14 atoms, 36 k-points, further k-points of its own for the field's response): 1.8 min on 16 vCPUs (Intel Xeon).", "pydefect, finite-size charge corrections, 41 runs: 1 to 5 s each on 4 vCPUs, summing to 2.0 min.", "Its runs, timed or not, include those on the perfect crystal, and any on an element, but not those behind its hull of competing phases."]}}